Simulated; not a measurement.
{"formula": "SrPbCdO2Br2", "space_group": "Cm", "property": "refractive index and optical absorption", "method": {"name": "r²SCAN by independent particles, moved to HSE06's gap, without excitons, local fields, phonons or spin–orbit coupling", "program": "dft", "known_error": "In our tests on 54 crystals with direct gaps over 1.2 eV, it missed the refractive index measured below the gap by 3% on average, while Abbe numbers were about a quarter too high, and absorption near the edge was often only half the measured."}, "notes": ["If p, d or f levels of Pb form a band edge, spin–orbit coupling mixes them, which can brighten a weak or forbidden transition, though not one that parity forbids, and can shrink the spread between polarisations.", "The onsets share the error of HSE06's gap. In our tests on ten halides of Tl or Pb, HSE06 without spin–orbit coupling missed the measured gap by 0.3 eV on average, either way.", "In our tests on five halides of Tl or Pb, HSE06's gap with the coupling was 0.4 to 1.0 eV narrower than the measured one.", "Coordinates of k are in the reciprocal axes of the conventional cell.", "The remaining notes are on the crystal's structure and ground state.", "The gap in r²SCAN is typically 20 to 30% too narrow, by our tests.", "With spin–orbit coupling a gap in r²SCAN is usually too narrow, so it needn't be nearer the real one than the gap without."], "caution": "Some of these results are doubtful; see the notes after them.", "structure": {"cell": {"a": 12.333, "b": 3.977, "c": 7.839, "beta": 122.19}, "sites": [["Sr", "2a", 0, 0, 0], ["Pb", "2a", 0.3858, 0, 0.5397], ["Cd", "2a", 0.1883, 0, 0.7487], ["O", "2a", 0.0013, 0, 0.6858], ["O", "2a", 0.3778, 0, 0.8226], ["Br", "2a", 0.6084, 0, 0.3999], ["Br", "2a", 0.7472, 0, 0.0646]], "relaxed_in": "r²SCAN", "starting_structure": "a calculated one from the Open Quantum Materials Database"}, "values": {"refractive_index_at_long_wavelengths": 2.05, "electronic_permittivity": 4.19, "refractive_index_at_589_nm": 2.11, "refractive_index_at_589_nm_by_polarisation": {"at 43° from a": 2.08, "at 11° from c": 2.13, "along b": 2.13}, "birefringence_at_long_wavelengths": 0.045, "birefringence_at_589_nm": 0.049, "abbe_number": 21, "onset_of_direct_absorption_at_1_per_μm_eV": 3.88, "onset_above_band_gap_eV": 0.03, "onset_of_direct_absorption_at_10_per_μm_eV": 4.52, "direct_absorption_at_589_nm_per_μm": 0, "efficiency_of_an_ideal_solar_cell_0.5_μm_thick_by_direct_absorption_percent": 0.1}, "ground_state": {"method": "r²SCAN", "program": "dft", "energy_above_hull_meV_per_atom": 0, "magnetic_order": "none"}, "notes_on_the_results": {"notes": ["Every transition is moved up by 0.60 eV, which makes the least direct gap 3.87 eV, as in HSE06. That is also its band gap, to within 0.02 eV.", "The transition across r²SCAN's least direct gap, at the zone-boundary point k = (1, 0, 0), is weak: its Kane energy 2|p|²/m is 0.96 eV, as a mean over polarisations. The first transition at that point whose mean Kane energy is 1 eV or more lies 1.43 eV higher.", "Some polarisation reaches 1 per μm at 3.87 eV, and at 4.11 eV all of them do, a spread of 0.24 eV. The first polarisation lies nearly perpendicular to the bc plane and the last along b, 90° apart.", "Up to 11 eV, the mean ε₂, smoothed by 0.1 eV, has peaks of 5.5 at 6.7 eV, 5.7 at 7.3 eV and 4.8 at 8.9 eV.", "Spin–orbit coupling, which is left out, narrows the least direct gap by 0.20 eV, and may move the onsets by as much."]}, "run_times": {"this_property": ["HSE06 single point with band energies (7 atoms, 36 k-points, bands at 6 k-points): 9 s on 16 vCPUs (AMD EPYC).", "r²SCAN single point with independent-particle optics (7 atoms, 108 k-points, 71 bands, k·p interpolation between the k-points): 61 s on 4 vCPUs (Intel Xeon).", "r²SCAN single point with independent-particle optics (7 atoms, 108 k-points, 1 k-point for the optics, 20 empty bands): 24 s on 4 vCPUs (Intel Xeon).", "Together these used 8.1 vCPU-minutes."]}}